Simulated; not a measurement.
{"formula": "Cu2Mn3Sn(PO4)6", "space_group": "P1", "property": "Bader charges", "method": {"name": "r²SCAN+U (U = 3 eV on Cu and 1.7 eV on Mn), with Bader's analysis of the density", "program": "our DFT code", "known_error": "In our tests on over 100 crystals, our DFT code's and VASP's mean charges of an element differed by 0.01 e in the median, and by about 0.3 e at most, in perchlorates, where our DFT code's match a calculation with all the electrons."}, "notes": ["Sites are numbered by element in the order of the structure's list, and are given only where an element's atoms differ by 0.05 e or more.", "A Bader charge is not an oxidation state: in a salt it's usually smaller, and in an alloy it also counts how the atoms share the space.", "Our own script averages the atoms' charges, and gives any maximum of the density on a bond between two like atoms of a non-metal or metalloid to those atoms.", "The values leave out spin–orbit coupling.", "The remaining notes are on the crystal's structure and ground state.", "In our tests on ten oxides and oxychlorides of divalent Cu, the gap in r²SCAN with a U missed measured ones by 0.4 eV on average, and was from 1.0 too narrow to 0.4 too wide.", "r²SCAN+U can choose the wrong magnetic order, or give one to a crystal that really has none.", "Where Cu is beyond divalent, the gap and the moments can be false: r²SCAN with a U gave both to LaCuO₃, whose films are paramagnetic metals (Wang et al., arXiv:2504.07369, 2025).", "With a U, an order of the d orbitals can distort a crystal far more than it really does."], "caution": "The crystal's structure or ground state is in some doubt; see the notes after the results.", "structure": {"cell": {"a": 8.266, "b": 8.284, "c": 8.558, "alpha": 93.32, "beta": 116.71, "gamma": 118.34}, "sites": [["Cu", "1a", 0, 0, 0], ["Cu", "1a", 0.0134, 0.5003, 0.5169], ["Mn", "1a", 0.2999, 0.3633, 0.6701], ["Mn", "1a", 0.2998, 0.8699, 0.168], ["Mn", "1a", 0.719, 0.1448, 0.8676], ["Sn", "1a", 0.7191, 0.6432, 0.3679], ["P", "1a", 0.1955, 0.4611, 0.2535], ["P", "1a", 0.2349, 0.956, 0.493], ["P", "1a", 0.4855, 0.2455, 0.0492], ["P", "1a", 0.5289, 0.7624, 0.9808], ["P", "1a", 0.789, 0.5427, 0.7605], ["P", "1a", 0.8034, 0.0678, 0.5587], ["O", "1a", 0.0202, 0.2599, 0.0878], ["O", "1a", 0.0474, 0.7502, 0.4653], ["O", "1a", 0.1606, 0.4476, 0.4146], ["O", "1a", 0.1775, 0.6204, 0.1893], ["O", "1a", 0.2038, 0.9496, 0.3017], ["O", "1a", 0.2081, 0.1125, 0.5503], ["O", "1a", 0.3066, 0.0829, 0.0725], ["O", "1a", 0.3541, 0.5996, 0.7903], ["O", "1a", 0.3751, 0.3228, 0.9182], ["O", "1a", 0.4122, 0.8269, 0.0331], ["O", "1a", 0.4139, 0.4893, 0.3101], ["O", "1a", 0.4464, 0.9811, 0.6425], ["O", "1a", 0.5612, 0.4965, 0.6759], ["O", "1a", 0.5934, 0.1704, 0.9902], ["O", "1a", 0.5979, 0.0393, 0.41], ["O", "1a", 0.6672, 0.7141, 0.1344], ["O", "1a", 0.6772, 0.4006, 0.2456], ["O", "1a", 0.7031, 0.9265, 0.9515], ["O", "1a", 0.8105, 0.3823, 0.8279], ["O", "1a", 0.8289, 0.9007, 0.5224], ["O", "1a", 0.8355, 0.0799, 0.7536], ["O", "1a", 0.8369, 0.5522, 0.6012], ["O", "1a", 0.9537, 0.7414, 0.9187], ["O", "1a", 0.9949, 0.2658, 0.5861]], "relaxed_in": "r²SCAN+U (U = 3 eV on Cu and 1.7 eV on Mn)", "starting_structure": "a calculated one from the Alexandria database"}, "values": {"mean_charges_e": {"Cu": 1.36, "Mn": 2.04, "Sn": 2.75, "P": 3.9, "O": -1.46}, "charges_of_unlike_sites_e": {"Mn1": 1.98, "Mn2": 1.99, "Mn3": 2.15, "O1": -1.39, "O2": -1.46, "O3": -1.48, "O4": -1.49, "O5": -1.44, "O6": -1.48, "O7": -1.43, "O8": -1.45, "O9": -1.53, "O10": -1.48, "O11": -1.5, "O12": -1.41, "O13": -1.48, "O14": -1.42, "O15": -1.53, "O16": -1.5, "O17": -1.48, "O18": -1.37, "O19": -1.42, "O20": -1.49, "O21": -1.38, "O22": -1.46, "O23": -1.48, "O24": -1.44}, "mean_basin_volumes_Å3": {"Cu": 10.8, "Mn": 7.4, "Sn": 9.7, "P": 2.8, "O": 14.9}}, "ground_state": {"method": "r²SCAN+U", "program": "our DFT code", "energy_above_hull_meV_per_atom": 58, "magnetic_order": "ferrimagnetic"}, "notes_on_the_results": {"notes": ["The remaining notes are on the crystal's structure and ground state.", "The crystal's relaxation began in space group R3 with 36 atoms in the primitive cell, and didn't keep that symmetry."]}, "run_times": {"this_property": ["Our DFT code, r²SCAN+U single point with Bader charges (36 atoms, 5×5×5 k-mesh, spin-polarised): 4.1 min on 16 vCPUs (AMD EPYC)."]}}